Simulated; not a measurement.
{"material": "amorphous SiO₂/largely crystalline HfO₂ with an oxide layer of 50% Al and 50% Po", "family": "dipole layers between amorphous silica and largely crystalline hafnia", "design": {"dopant": "Al", "codopant": "Po", "share": 50}, "added_cations_1e14_per_cm2": {"Al": 3.63, "Po": 3.63}, "method": "Learned potentials made this structure. NEP89 quenched the two films, and PET-MAD relaxed them, and then, with every mass set to 25 u, melted the middle of the stack at 5000 K, held it at 3200 K for 4.5 ps, cooled it to 1400 K in 9 ps and then to 100 K, and relaxed it. r²SCAN in our DFT code at 500 eV (PAW, Γ point, dipole correction) then relaxed it for up to 12 steps, towards 0.12 eV/Å. Atoms tagged 0 stayed where the potentials put them, and those tagged 2 moved as one body. The undoped stacks' and crystalline oxides' values were calculated beforehand in our DFT code, with the same PAW files. A threshold shift is the vacuum step of a blank, which is the same stack with a layer of HfO₂, less this stack's.", "check_against_measurements": {"summary": "This method missed its check against measured shifts twice. At first, against the stack with no layer, only three of La, Al, Y, Mg and Sc had the right sign, where four were asked. The blank was brought in after that, and Ti, Ta, Sr and three lanthanides were tried, the last with Y standing in for them in the melt. Differences between layers were then 0.32 V off (root mean square), where 0.25 was allowed and predicting no change gives 0.44. Against the blank, ten of the 11 shifts were too negative, and two of the three measured as positive weren't reproduced. The most negative shift was about twice the largest reported for it, and for the four new elements with negative measured shifts, differences were no better than predicting none. So the check supports a large change's direction, and not its size. Most measured doses are unknown, and two values are inferred from abstracts. The other elements, and the gap, thickness and energy, are unchecked.", "properties": {"threshold shift": {"bar": "missed, with differences between layers 0.32 V off, where 0.25 was allowed and predicting no change gives 0.44, and two of three measured positive shifts not reproduced", "least_change_taken_as_resolved": "0.75 V"}}}, "limits": "There is no silicon channel, gate metal or fixed charge, and the layer was put at the interface by hand. The potentials have no explicit long-range electrostatics. PET-MAD's energies favour large dipoles more than r²SCAN's do, so it probably exaggerates differences between layers. The slab's free faces can set its gap. The melt's height is fixed by an assumed volume for each oxide, which the added thickness mostly repeats.", "zero_of_the_shifts": "The blank only adds HfO₂ to HfO₂, which should shift nothing, yet its vacuum step lies 0.26 ± 0.05 V from that of the stack with no layer, for an unknown cause. So the zero of these shifts is unsure by about that much, and those from the blank were mostly more negative than the measured ones.", "cells": 123, "threshold_shift_V": {"mean": -0.625, "standard_error": 0.078}, "added_thickness_angstrom": {"mean": 2.577, "standard_error": 0.02}, "slab_gap_r2SCAN_plus_HSE06_opening_eV": {"mean": 3.833, "standard_error": 0.064}, "energy_per_cation_from_crystalline_oxide_eV": {"mean": 0.135, "standard_error": 0.032}, "single_cells_shifts_V": [0.55, -0.37, 0.19, -1.02, -0.23, 0.54, 0.01, -0.38, -0.28, -0.48, -1.9, -1.25, -1.28, 0.04, -0.13, -0.57, -1.85, 0.87, 0.46, -1.49, -1.69, 0.18, -2.19, -0.83, -1.91, -1.2, 0.71, -0.18, -0.61, -0.81, -0.68, -0.03, -0.28, -0.81, 0.51, -1.78, 0.01, -1.24, -0.72, -1.45, -0.42, -1.03, -0.42, -0.8, -0.59, -0.61, -0.64, -1.56, -0.49, -0.15, 0.33, -0.33, 1.21, 0.1, -1.01, -0.32, -3.01, -0.4, -1.45, 0.36, -1.4, -1.03, -0.53, 1.16, -1.5, -1.77, 0.64, -0.2, -0.25, 1.75, -0.06, -0.58, -0.99, -0.89, -2.62, -1.55, -1.67, -0.87, -0.85, -2.31, -0.16, -0.68, -0.51, -1.34, -0.64, -2.56, -0.74, -0.7, 0.28, 0.1, 0.49, -0.64, -1.48, -1.19, -1.51, -0.24, -1.8, -1.02, -0.39, -1.12, -0.69, -0.12, -1.06, -0.32, -0.47, -2.54, 0.34, -0.52, -1.59, -0.63, 0.65, -0.17, -0.55, -1.7, -1.59, 0.16, -0.43, 0.08, 0.57, 1.31, -1.03, 0.62, -1.05], "report": "Means over 123 cells, each ± its standard error. Learned potentials melted, quenched and relaxed them, and r²SCAN relaxed their middles further.\nLeft out: 4 because the gap was under 0.2 eV; 1 because an atom of the melt reached an outer face.\nThreshold shift from the blank: −0.63 ± 0.08 V. Single cells scatter by 0.87 V, with quartiles of −1.19, −0.59 and −0.12 V.\nThat is a dipole of −0.23 ± 0.03 D for each added cation, counted positive where the hafnia's side is positive.\nFrom the stack with no layer, the shift would be −0.36 ± 0.08 V. The check against measurements didn't settle which zero is better.\nFormal ionic charges on the same atoms, with no electronic screening, would give −6.05 ± 0.46 V from the blank.\nIn 4 of the cells, HSE06 at fixed atoms moves the shift by −0.03 ± 0.01 V. That isn't included.\nMeasured with Al alone, in other stacks: +40 mV for each 10¹⁴/cm² (Suarez-Segovia et al., IEEE Electron Device Letters), and +0.12 V for 0.56 nm of its oxide (Zheng et al., IEEE Transactions on Electron Devices, 2022).\nNo measured shift was compared for Po.\nAl: effective coordination number 4.2, with Al–O bonds of 1.79 Å. Of its oxygens, 31% also bind Si and 58% Hf. Its depths have a standard deviation of 2.0 Å.\nPo: effective coordination number 3.7, with Po–O bonds of 2.08 Å. Of its oxygens, 35% also bind Si and 51% Hf. Its depths have a standard deviation of 2.0 Å.\nAgainst the stack with no layer, Si–O–Si bridges change by −2.2 ± 0.2 a cell, and oxygens on just one Si by +4.7 ± 0.4. Against the blank, whose HfO₂ itself opens about two bridges, they change by −0.2 ± 0.2 and +0.6 ± 0.4.\nThickness added to the stack with no layer: +2.58 ± 0.02 Å. The melt was held 2.50 Å taller, by an assumed 34.5 Å³ for each added cation with its oxygen, so this thickness mostly repeats an input.\nGap of the whole slab: 3.83 ± 0.06 eV, against 5.09 in the blank. It is r²SCAN's mean of 2.89 eV, plus the 0.95 eV that HSE06 adds in 4 of the cells.\nIn r²SCAN the highest filled state lies 94% on O, with 43% in the two unmelted outer layers. In r²SCAN the lowest empty state lies 47% on O, 47% on Po, with 3% in the two unmelted outer layers. A state's shares are as our DFT code divides it among the atoms, and another division would give other shares.\nEnergy to take in a cation from Al₂O₃ (space group 167, relaxed in r²SCAN in VASP) and PoO₂ (space group 225, relaxed in r²SCAN in VASP): +0.13 ± 0.03 eV. It includes what the fast quench leaves in the glass.\nr²SCAN's root mean square force on the melted atoms was 0.38 eV/Å before it relaxed them. The largest force left in a cell has a median of 0.11 eV/Å, and is at most 1.21.", "run_times": ["melt and quench of 2 cells with the learned potential PET-MAD, 64 runs (166 atoms): 2,505 to 5,119 s each on 4 vCPUs (AMD EPYC, Intel Xeon).", "r²SCAN relaxation in our DFT code, 127 runs (166 atoms): 404 to 3,787 s each on 16 vCPUs (AMD EPYC, Intel Xeon).", "HSE06 single point in our DFT code, 4 runs (166 atoms): 652 to 1,815 s each on 16 vCPUs (AMD EPYC, Intel Xeon)."]}